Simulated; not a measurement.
{"formula": "Mn3TeO6", "space_group": "R-3", "property": "magnetocrystalline anisotropy and orbital moments", "method": {"name": "r²SCAN with spin–orbit coupling, in the projected form, by second variation, without the spins' canting", "program": "dft", "known_error": "On insulators with first-row d³ or high-spin d⁵ ions in our tests, it missed the measured anisotropy by up to 0.35 meV per magnetic atom. On eight of those in the DFT code, second variation missed by up to 0.13 meV, which was half of that crystal's measured value, and gave the wrong sign for one with a tiny anisotropy. r²SCAN has no unique form for spins that can tilt. On 60 random magnets with small cells, in the DFT code but with older PAW data and coarser k-meshes, the spin–orbit part in its multicollinear form, which we trust less, differed from the projected form's by a median of 21%, and had the other sign for 6."}, "notes": ["These values belong to the calculated collinear order, which may well not be the real one, and another order would have others.", "The anisotropy is for 0 K, and includes the dipolar energy.", "An element's sites are numbered as they come in the structure.", "The remaining notes are on the crystal's structure and ground state.", "In our tests on oxides of divalent Mn or Ni, the gap in r²SCAN with a U was mostly too narrow, by up to 1.8 eV.", "r²SCAN+U can choose the wrong magnetic order, or give one to a crystal that really has none."], "caution": "Some of these results are doubtful; see the notes after them.", "structure": {"cell": {"a": 8.885, "c": 10.714}, "sites": [["Mn", "18f", 0.0382, 0.264, 0.2134], ["Te", "3a", 0, 0, 0], ["Te", "3b", 0, 0, 0.5], ["O", "18f", 0.0265, 0.1831, 0.889], ["O", "18f", 0.0318, 0.1974, 0.403]], "relaxed_in": "r²SCAN+U (U = 1.7 eV on Mn)", "starting_structure": "a measured one from the Crystallography Open Database"}, "values": {"anisotropy_constant_MJ_per_m3": 0.17, "anisotropy_energy_meV_per_magnetic_atom": 0.044, "easy_axis": "[0.65 1 0.09]", "hard_axis": "[−0.88 −0.02 1]", "direction_is_clear_of_the_known_error": false}, "ground_state": {"method": "r²SCAN+U", "program": "dft", "energy_above_hull_meV_per_atom": 9, "magnetic_order": "antiferromagnetic"}, "notes_on_the_results": {"notes": ["In the calculated order, spins are opposed in 2/3 of the Mn–Mn pairs at 3.24 Å and in 1/3 at 3.31 Å. The real crystal's pattern can be another.", "Spin–orbit coupling is added to the collinear state by second variation. In r²SCAN the spin moments within atomic spheres are Mn ±4.15; O1 ±0.07 and ±0.02; O2 ±0.04 and 0.00 μB. This calculation leaves out the U, so its moments and gap differ from the ground state's. Without spin–orbit coupling, and on a rough k-mesh, the gap is about 1.1 eV.", "The easiest direction comes out as [0.65 1 0.09]. Spins along [1 −0.36 0.70] cost 0.044 meV per magnetic atom more, and along [−0.88 −0.02 1], the hardest, 0.135. The barrier between the first two is K = 0.173 MJ/m³. K is less than semilocal functionals usually miss by in an insulator, so which direction is easier isn't settled. The order has less symmetry than the crystal, and this is for the domain whose spins are reversed by the shortest step along [1 2 −1] and kept by that along [211].", "In meV per magnetic atom, the energy along [1 −0.36 0.70] less that along [0.65 1 0.09] is made of +0.003 from spin–orbit coupling in second variation and +0.041 from the dipolar fields between the atoms (without a sample's shape). Half the change in each element's spin–orbit energy is Mn +0.003, Te −0.001, O +0.001. That splits what two elements cause together equally between them, and would add up to the first part if second order were exact.", "Orbital moments projected on orthogonalised (Löwdin) atomic orbitals are all under 0.002 μB.", "The dipolar part is summed over the spin density of the run without spin–orbit coupling. It leaves out each atom's field on itself, taking an atom to be all the points that lie nearest to it.", "In its projected form, r²SCAN sees the spin density only along the direction that is being tested, so a tilt of the spins away from that direction has no exchange field. Symmetry lets the spins cant when they lie along some of these directions. The projected form leaves out the energy of that canting, which can exceed the whole anisotropy, and reverse its sign. Second variation in the multicollinear form, which includes canting but can also give an ion a false anisotropy, above all one of spin ½, would make the whole energy along [1 −0.36 0.70] less that along [0.65 1 0.09] +0.045 meV per magnetic atom, in place of +0.044.", "The finest k-mesh has 144 points, with a smearing of 0.05 eV. The directions are compared by their free energies at that smearing. The PAW data and the cutoff, of 594 eV, are the defaults of the DFT code."]}, "run_times": {"this_property": ["r²SCAN single point (40 atoms, 18 k-points, spin-polarised): 17 s on 8 vCPUs (Intel Xeon).", "NumPy and SciPy, dipolar sum over the spin density: 20 s on 8 vCPUs (Intel Xeon).", "r²SCAN single point with force-theorem magnetic anisotropy, continued from the converged state, 3 runs (40 atoms, 18 k-points, spin-polarised): from 77 s to 6.7 min (144-point k-mesh for the non-self-consistent bands) on 8 vCPUs (Intel Xeon), summing to 13 min.", "Together these used 1.8 vCPU-hours."]}}